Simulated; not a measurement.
{"formula": "MgFeSi2O6", "space_group": "C2/c", "property": "effective masses", "method": {"name": "r²SCAN+U without spin–orbit coupling or phonons, as the bare bands' conductivity masses, averaged over each edge's carriers at 300 K", "program": "The DFT code and BoltzTraP2 26.3.1"}, "notes": ["A carrier's mass is the harmonic mean over directions.", "The distance to the next band is the least at one k-point, among the states within 0.1 eV of the edge.", "The moments are held in their order, which a real crystal may have lost at 300 K. Another order, even of nearly the same energy, can halve or double a heavy mass.", "Values are capped at 50 mₑ. A heavier mass is only rough, and the interpolation's noise can make it far too light.", "These masses can depend strongly on the U, and with the same U two codes differed by a quarter in one of our tests. Real carriers in such a crystal may hop as small polarons, which are left out.", "The remaining notes are on the crystal's structure and ground state.", "In our tests on oxides, the gap in r²SCAN with a U missed measured ones by 0.5 eV on average, and was about as often too wide as too narrow.", "r²SCAN+U can choose the wrong magnetic order, or give one to a crystal that really has none."], "caution": "Some of these results are doubtful; see the notes after them.", "values": {"electron_mass_mₑ": 0.45, "electron_masses_by_direction_mₑ": {"at 7° from the normal to the ab plane": 0.42, "along b": 0.45, "at 7° from a": 0.48}, "electron_density_of_states_mass_mₑ": 0.44, "effective_density_of_conduction_states_at_300_K_per_cm3": 7.4e+18, "distance_to_the_next_conduction_band_of_its_spin_eV": 0.22, "hole_mass_mₑ": 29, "hole_masses_by_direction_mₑ": {"along c": 11, "along b": "over 50", "normal to the bc plane": "over 50"}, "hole_density_of_states_mass_mₑ": 14, "effective_density_of_valence_states_at_300_K_per_cm3": 1.3e+21, "distance_to_the_next_valence_band_of_its_spin_eV": 0.02}, "structure": {"cell": {"a": 10.073, "b": 8.881, "c": 5.358, "beta": 112.02}, "sites": [["Mg", "4e", 0, 0.2614, 0.25], ["Fe", "4e", 0, 0.9031, 0.25], ["Si", "8f", 0.2063, 0.4117, 0.6959], ["O", "8f", 0.1184, 0.2582, 0.6494], ["O", "8f", 0.121, 0.096, 0.1765], ["O", "8f", 0.1523, 0.5288, 0.8779]], "relaxed_in": "r²SCAN+U (U = 2.5 eV on Fe)", "starting_structure": "a calculated one from the Materials Project"}, "ground_state": {"method": "r²SCAN+U", "program": "dft", "energy_above_hull_meV_per_atom": 32, "magnetic_order": "antiferromagnetic"}, "notes_on_the_results": {"notes": ["Holes: 10.6 mₑ along c, 110 along b and 1500 normal to the bc plane, with a harmonic mean of 28.7. Their density-of-states mass, with all bands and valleys, is 13.7 mₑ. At the edge's own wavevector, the next band of its spin lies 0.23 eV lower. Among the states within 0.1 eV of the edge, that vertical distance falls to about 0.02 eV.", "The magnetic cell is twice as large as the crystal's primitive cell. That folds the bands, so the next band can be the same one, brought from another wavevector.", "The remaining notes are on the crystal's structure and ground state.", "The crystal's relaxation moved far from the starting structure.", "The crystal lies 32 meV per atom above another structure of this formula, one from the Materials Project in space group Pbca."], "on_the_method": {"known_error": "We have no test on magnets or on bands as narrow as its holes', whose masses depend strongly on the functional and the U, and whose real carriers often hop as small polarons."}}, "run_times": {"this_property": ["r²SCAN+U single point with band energies, 5 runs (40 atoms, 112 k-points, spin-polarised): from 47 s (bands at 46 k-points) to 2.6 min (bands at 320 k-points) on 16 vCPUs (AMD EPYC), summing to 8.5 min.", "BoltzTraP2, band interpolation and Boltzmann transport (40 atoms, 10 bands, 314 irreducible k-points): 6 s on 4 vCPUs (AMD EPYC).", "Together these used 2.3 vCPU-hours."]}}